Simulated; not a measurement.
{"formula": "NaCrGe2Cl8", "space_group": "P-1", "property": "relaxed structure and formation energy", "method": {"name": "r²SCAN+U+rVV10 (U = 1 eV on Cr)", "program": "dft", "known_error": "On oxides and halides with a U in our tests, it missed measured formation enthalpies by 0.03 eV per atom and volumes by 2% on average. Its competing phases and elements may have used any of our builds. Put on one zero, their energies agreed within 0.13 meV per atom in nine of ten, but about one magnetic run in fifty ended in another state."}, "notes": ["A learned potential took the relaxation's first steps, and DFT finished it. No distortion of lower symmetry was looked for, except any that an order of spins or orbitals brings, so the crystal may be unstable against one.", "The hull is built from a list of measured and predicted phases of these elements, in the same method. Most of those were relaxed by a learned potential and then loosely by DFT, which in a few left the potential's cell as it was.", "The energies of the metals with a U, and of O₂, F₂ and Cl₂, each have a shift that is fitted to measured formation enthalpies.", "A label such as Cl1 counts that element's sites, in the structure's order.", "The formation energy is relative to bcc Na, Cr's fitted energy, diamond Ge and Cl₂'s fitted energy.", "Our list of phases has no other structure of this formula, so none was compared.", "In our tests on five chlorides and bromides, the gap in r²SCAN with a U was up to 1.5 eV too narrow.", "r²SCAN+U+rVV10 can choose the wrong magnetic order, or give one to a crystal that really has none."], "caution": "Some of these results are doubtful; see the notes after them.", "structure": {"cell": {"a": 5.836, "b": 6.762, "c": 7.53, "alpha": 94.75, "beta": 98.43, "gamma": 94.09}, "sites": [["Na", "1a", 0, 0, 0], ["Cr", "1b", 0, 0, 0.5], ["Ge", "2i", 0.4788, 0.5961, 0.2653], ["Cl", "2i", 0.1751, 0.7019, 0.4378], ["Cl", "2i", 0.2191, 0.1745, 0.3198], ["Cl", "2i", 0.2604, 0.643, -0.0038], ["Cl", "2i", 0.2961, 0.0848, 0.7537]], "relaxed_in": "r²SCAN+U+rVV10 (U = 1 eV on Cr)", "before_relaxation": {"source": "a calculated one from the Alexandria database", "space_group": "P-1", "cell": {"a": 6, "b": 6.951, "c": 7.853, "alpha": 95.62, "beta": 95.22, "gamma": 94.26}, "sites": [["Na", "1a", 0, 0, 0], ["Cr", "1b", 0, 0, 0.5], ["Ge", "2i", 0.4654, 0.5944, 0.2629], ["Cl", "2i", 0.1915, 0.7127, 0.453], ["Cl", "2i", 0.207, 0.1631, 0.3134], ["Cl", "2i", 0.274, 0.6598, 0.0104], ["Cl", "2i", 0.2746, 0.1056, 0.7381]]}}, "values": {"formation_energy_eV_per_atom": -1.217, "energy_above_hull_meV_per_atom": 52, "band_gap_eV": 2.16, "gap_is_direct": true, "least_direct_gap_eV": 2.16, "density_g_per_cm3": 2.87, "volume_Å3_per_atom": 24.32, "magnetic_order": "ferromagnetic", "kind_of_order_is_decided_in_this_method": false, "net_moment_μB_per_formula_unit": 3.0, "dimensions_of_bonding": 2, "is_polar": false, "nearest_neighbours_Å": {"Ge–Cl": 2.29, "Cr–Cl": 2.33, "Na–Cl": 2.69}, "neighbours": {"Na": "6 Cl (2 at 2.69, 2 at 2.78 and 2 at 2.94 Å) [NaCl₆ octahedron, angles 75 to 105°]", "Cr": "6 Cl (2 at 2.33, 2 at 2.37 and 2 at 2.38 Å) [CrCl₆ octahedron]", "Ge": "4 Cl (3 at 2.29 to 2.47 and 1 at 3.08 Å) [GeCl₃ trigonal pyramid; 1 more Cl at 3.22 Å]", "Cl1": "1 Cr at 2.37 Å and 1 Ge at 2.46 Å (Cr–Cl–Ge 137°)", "Cl2": "1 Cr at 2.33 Å and 1 Na at 2.69 Å", "Cl3": "2 Ge at 2.29 and 3.08 Å and 1 Na at 2.94 Å", "Cl4": "1 Cr at 2.38 Å, 1 Ge at 2.47 Å (Cr–Cl–Ge 112°) and 1 Na at 2.78 Å"}, "shortest_distances_of_other_pairs_Å": {"Na–Cr": 3.76, "Ge–Ge": 3.85}, "lowest_mixture_of_other_formulas": [{"formula": "GeCl4", "space_group": "P2_1/c", "share_of_atoms": 0.417, "formation_energy_eV_per_atom": -1.065, "structure_is_from": "the Materials Project"}, {"formula": "CrCl3", "space_group": "R-3", "share_of_atoms": 0.333, "formation_energy_eV_per_atom": -1.428, "structure_is_from": "the Materials Project"}, {"formula": "NaCl", "space_group": "Fm-3m", "share_of_atoms": 0.167, "formation_energy_eV_per_atom": -2.091, "structure_is_from": "the Materials Project"}, {"formula": "Ge", "share_of_atoms": 0.083}], "energy_above_that_mixture_meV_per_atom": 52}, "notes_on_the_results": {"notes": ["Another state ties with parallel spins, which are shown by convention.", "The lowest orders that were compared lie within 1 meV per magnetic atom of each other, so in this method the crystal would order only below about 10 K, if at all, unless other pairs of spins couple more strongly.", "Through its 6 Cl, Na shares edges with 2 Cr, and corners with 6 Ge. Through its 6 Cl, Cr shares edges with 2 Na, and corners with 4 Ge. Through its 4 Cl, Ge shares an edge with 1 Ge, and corners with 3 Na and 2 Cr.", "The strongest bonds, judged by their lengths, form layers, and the shortest contact between those is Ge–Cl at 3.08 Å.", "The magnetic order is undecided, since the lowest states are too close to rank with confidence.", "Occupations of the d shells' natural orbitals, out of 1 for each spin, with U = 1 eV on Cr: Cr, majority 0.99, 0.98 × 2, 0.39, 0.36 and minority 0.27, 0.24, 0.09, 0.08 × 2.", "The band gap is direct, at the zone-boundary point k = (0, 0.5, 0). Both edges of the gap belong to the majority spin. The conduction bands are as low at a point near k = (−0.1, 0.29, 0.02), to within 0.01 eV. Here k is in the reciprocal axes of the conventional cell."]}, "run_times": {"relaxation_and_ground_state": ["The learned potential PET-OMat, first guess at the structure, which DFT may not use (12 atoms): 11 s on 4 vCPUs (AMD EPYC).", "r²SCAN+U+rVV10 single point, 9 runs (spin-polarised): from 7 s (12 atoms, 32 k-points, light settings) to 14 s (24 atoms, 16 k-points, light settings) on 16 vCPUs (Intel Xeon), summing to 84 s.", "r²SCAN+U+rVV10 single point, 6 runs (12 atoms, 24 k-points, light settings): from 8 s to 16 s (spin-polarised) on 4 vCPUs (Intel Xeon), summing to 87 s.", "r²SCAN+U+rVV10 relaxation, 3 runs (spin-polarised): from 19 s (12 atoms, 144 k-points, 2 steps) to 44 s (12 atoms, 36 k-points, 10 steps) on 16 vCPUs (Intel Xeon), summing to 95 s.", "r²SCAN+U+rVV10 single point with band energies, 3 runs (12 atoms, 144 k-points, spin-polarised): from 19 s (bands at 15 k-points) to 36 s (bands at 131 k-points) on 16 vCPUs (Intel Xeon), summing to 89 s.", "Together these used 78 vCPU-minutes."]}}